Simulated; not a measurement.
{"formula": "CdBeSe2", "space_group": "Pmn2_1", "property": "large polarons", "method": {"name": "r²SCAN, by Fröhlich's model and Feynman's solution of it, from the band masses, the Born charges and the vibrations at Γ", "program": "dft", "known_error": "In our tests on six simple semiconductors and halides, the electrons' coupling lay within 20% of the value that follows from measurements in five (listed by Devreese, arXiv:cond-mat/0004497) and was half of it in CuCl (whose measured phonon we took from memory), and holes, edges of d or f bands and compounds of Pb, Bi or Po weren't tested."}, "notes": ["Spin–orbit coupling is left out. Where an edge is made of the levels of Se, other than s levels, it can change that carrier's mass severalfold, and the other values change with the mass.", "Masses are in electron masses, at the polar phonons' energy from each band edge, and α is the Fröhlich coupling. The model leaves out short-range forces, which can trap a carrier whatever its α.", "Here k is in the reciprocal vectors of the cell that is given.", "The remaining notes are on the crystal's structure and ground state.", "The gap in r²SCAN is typically 20 to 30% too narrow, by our tests."], "caution": "Some of these results are doubtful; see the notes after them.", "structure": {"cell": {"a": 3.918, "b": 8.101, "c": 5.614}, "sites": [["Cd", "2a", 0, 0.1479, 0], ["Be", "2a", 0, 0.6087, 0.001], ["Se", "2a", 0, 0.4086, 0.2799], ["Se", "2a", 0, 0.8492, 0.1897]], "relaxed_in": "r²SCAN", "starting_structure": "a calculated one from the Alexandria database"}, "values": {"electron_frohlich_coupling": 0.517, "electron_polaron_binding_meV": 18, "electron_polaron_mass_m_e": 0.2, "hole_frohlich_coupling": 1.22, "hole_polaron_binding_meV": 42, "hole_polaron_mass_m_e": 1.1, "mean_longitudinal_polar_phonon_meV": 34}, "ground_state": {"method": "r²SCAN", "program": "dft", "energy_above_hull_meV_per_atom": 57, "magnetic_order": "none"}, "notes_on_the_results": {"notes": ["ε∞ is 6.15 and ε₀ is 9.42, and 1/ε∞ − 1/ε₀, as a mean over directions, is 0.0566. The longitudinal polar modes that screen most lie between 15 and 63 meV. One mean stands for them only roughly.", "Electrons, at Γ: the conductivity mass is 0.19, and α uses ⟨√m⟩² = 0.19. Summed over the polar modes, α is 0.52, and with a mean phonon of 34 meV the length √(ħ/2mω) is 24.6 Å. The polaron is bound by 17.5 meV, and its mass is 0.20.", "Holes, at the zone-boundary point k = (0, 0.5, 0): the conductivity mass is 0.76, and α uses ⟨√m⟩² = 1.1. Summed over the polar modes, α is 1.22, and with a mean phonon of 34 meV the length √(ħ/2mω) is 10.1 Å. The polaron is bound by 42.0 meV, and its mass is 1.1. With the band's anisotropy, the coupling is taken to add to the polaron's mass as α = 1.81 would in a round band. By direction and band, the masses run from about 0.31 to 5.7 or more, so one mass stands for them only roughly. At 0.39 Å⁻¹ from this edge the band is still within 0.04 eV of it, where even the heaviest fitted mass would put it 0.10 eV away. So the band is flatter along that way than the model takes it to be, or has another valley there, and these carriers' values are rough."]}, "run_times": {"this_property": ["r²SCAN DFPT Γ-point phonons, permittivity and Born charges with their ground state (8 atoms, 96 k-points, further k-points of its own for the field's response): 57 s on 16 vCPUs (Intel Xeon).", "r²SCAN single point with band energies, 2 runs (8 atoms, 48 k-points, bands at 56 k-points): 20 s each on 4 vCPUs (Intel Xeon).", "Together these used 18 vCPU-minutes."]}}